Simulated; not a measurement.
{"formula": "Rb2Tl2CdF6", "space_group": "C2/m", "property": "refractive index and optical absorption", "method": {"name": "r²SCAN by independent particles, moved to HSE06's gap, without excitons, local fields, phonons or spin–orbit coupling", "program": "dft", "known_error": "In our tests on 54 crystals with direct gaps over 1.2 eV, it missed the refractive index measured below the gap by 3% on average, while Abbe numbers were about a quarter too high, and absorption near the edge was often only half the measured."}, "notes": ["If p, d or f levels of Tl form a band edge, spin–orbit coupling mixes them, which can brighten a weak or forbidden transition, though not one that parity forbids, and can shrink the spread between polarisations.", "The onsets rest on HSE06's gap, which is too narrow in such halides, and leave out excitons, which lower a real edge and so take back part of that error. In our tests on five, that gap lay from 1.5 eV under the measured edge of absorption to 0.3 above it.", "In our tests on five halides of Tl or Pb, HSE06's gap with the coupling was 0.4 to 1.0 eV narrower than the measured one.", "Coordinates of k are in the reciprocal axes of the conventional cell.", "The remaining notes are on the crystal's structure and ground state.", "Without spin–orbit coupling, the gap in r²SCAN of a halide of Tl or Pb is typically about 10% too narrow.", "With spin–orbit coupling a gap in r²SCAN is usually too narrow, so it needn't be nearer the real one than the gap without."], "caution": "Some of these results are doubtful; see the notes after them.", "structure": {"cell": {"a": 6.883, "b": 11.385, "c": 6.434, "beta": 106.61}, "sites": [["Rb", "4g", 0, 0.3453, 0], ["Tl", "4h", 0, 0.1682, 0.5], ["Cd", "2a", 0, 0, 0], ["F", "4i", 0.1833, 0, 0.7526], ["F", "8j", 0.1894, 0.143, 0.1931]], "relaxed_in": "r²SCAN", "starting_structure": "a calculated one from the Alexandria database"}, "values": {"refractive_index_at_long_wavelengths": 1.64, "electronic_permittivity": 2.69, "refractive_index_at_589_nm": 1.67, "refractive_index_at_589_nm_by_polarisation": {"along b": 1.66, "at 53° from a": 1.66, "at 37° from c": 1.68}, "birefringence_at_long_wavelengths": 0.013, "birefringence_at_589_nm": 0.013, "abbe_number": 30, "onset_of_direct_absorption_at_1_per_μm_eV": 5.21, "onset_above_band_gap_eV": 0.4, "onset_of_direct_absorption_at_10_per_μm_eV": 5.35, "direct_absorption_at_589_nm_per_μm": 0, "efficiency_of_an_ideal_solar_cell_0.5_μm_thick_by_direct_absorption_percent": 0.0}, "ground_state": {"method": "r²SCAN", "program": "dft", "energy_above_hull_meV_per_atom": 62, "magnetic_order": "none"}, "notes_on_the_results": {"notes": ["Every transition is moved up by 0.71 eV, which makes the least direct gap 4.81 eV, as in HSE06. That is also its band gap.", "The transition across r²SCAN's least direct gap, at the zone-boundary point k = (0, 0, 0.5), is forbidden or nearly so: its Kane energy 2|p|²/m is under 0.01 eV. The first transition at that point whose mean Kane energy is 1 eV or more lies 0.58 eV higher.", "Direct absorption that is under 1 per μm, but can still matter in a thick piece, begins at the least direct gap of 4.81 eV.", "Some polarisation reaches 1 per μm at 5.19 eV, and at 5.37 eV all of them do, a spread of 0.17 eV. The first polarisation lies along b and the last perpendicular to the ab plane, 90° apart.", "Up to 12 eV, the mean ε₂, smoothed by 0.1 eV, has 5 peaks, of which the lowest in energy and the most prominent are 2.6 at 5.6 eV, 2.3 at 6.4 eV, 3.2 at 7.6 eV and 1.6 at 9.3 eV.", "Spin–orbit coupling, which is left out, narrows the least direct gap by 0.12 eV, and may move the onsets by as much."]}, "run_times": {"this_property": ["HSE06 single point with band energies (11 atoms, 3×3×3 k-mesh, bands at 6 k-points): 24 s on 16 vCPUs (Intel Xeon).", "r²SCAN single point with independent-particle optics (11 atoms, 80 k-points, 99 bands, k·p interpolation between the k-points): 58 s on 4 vCPUs (Intel Xeon).", "r²SCAN single point with independent-particle optics (11 atoms, 80 k-points, 1 k-point for the optics, 24 empty bands): 20 s on 4 vCPUs (Intel Xeon).", "Together these used 12 vCPU-minutes."]}}